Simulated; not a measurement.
{"formula": "Y3PtAg2In3", "space_group": "P-62m", "property": "plasma frequency and Fermi velocity", "method": {"name": "r²SCAN", "program": "The DFT code and BoltzTraP2 26.3.1", "known_error": "In our tests on 28 metals, its plasma frequencies missed the measured ones by 13% in the median and were mostly too high, most of all in the magnets Fe and FeSn, at 1.7 and 2.6 times the measured."}, "notes": ["BoltzTraP2 interpolated the bands from 108 irreducible k-points. The sums over the Fermi surface are at 300 K, without spin–orbit coupling. The plasma frequency is Drude's, unscreened. All electrons are taken to have one mean free path λ, which isn't calculated. Correlations that make electrons heavier are left out."], "values": {"plasma_frequency_eV": 3.53, "rms_fermi_velocity_1e5_m_per_s": 4.6, "resistivity_times_mean_free_path_1e-16_ohm_m2": 18.9, "lowest_plasma_frequency_eV": 2.47, "highest_plasma_frequency_eV": 5.02, "resistivity_times_mean_free_path_along_best_axis_1e-16_ohm_m2": 9.29, "resistivity_times_mean_free_path_along_worst_axis_1e-16_ohm_m2": 39.5}, "structure": {"cell": {"a": 7.69, "c": 3.992}, "sites": [["Y", "3f", 0.3974, 0, 0], ["Pt", "1a", 0, 0, 0], ["Ag", "2d", "1/3", "2/3", 0.5], ["In", "3g", 0.7439, 0, 0.5]], "relaxed_in": "r²SCAN", "starting_structure": "a calculated one from the Open Quantum Materials Database"}, "ground_state": {"method": "r²SCAN", "program": "dft", "energy_above_hull_meV_per_atom": 28, "magnetic_order": "none"}, "notes_on_the_results": {"notes": ["The plasma frequency is 2.47 eV in the ab plane and 5.02 along c, with a root mean square of 3.53. On their own k-mesh, these sums have 0.51 states per eV and atom at the Fermi level.", "The resistivity times λ is 39.5 × 10⁻¹⁶ Ω m² in the ab plane and 9.29 along c, with a harmonic mean of 18.9."]}, "run_times": {"this_property": ["r²SCAN single point with band energies (9 atoms, 250 k-points, bands at 49 k-points): 29 s on 4 vCPUs (AMD EPYC).", "r²SCAN single point with band energies, 2 runs (9 atoms, 250 k-points): 8 s (bands at 108 k-points) and 23 s (bands at 320 k-points) on 16 vCPUs (AMD EPYC).", "BoltzTraP2, band interpolation and Boltzmann transport, 2 runs (9 atoms, 6 bands): 10 s (49 irreducible k-points) and 10 s (108 irreducible k-points) on 4 vCPUs (Intel Xeon).", "Together these used 12 vCPU-minutes."]}}